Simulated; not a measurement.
{"formula": "Ba2MgSeO6", "space_group": "Fm-3m", "property": "elastic stiffness", "method": {"name": "r²SCAN, from the stresses under strains of about 1% with the atoms relaxed, at 0 K", "program": "dft", "known_error": "In our tests of r²SCAN on semiconductors and insulators without moments, the bulk modulus was typically 6% from the measured one (167 crystals), and the shear modulus 4%, mostly too high (57)."}, "notes": ["The constants are the independent ones, in Voigt's notation.", "The first three moduli are a polycrystal's, as Hill's means of Reuss's and Voigt's bounds, and they give the sound speeds and the Debye temperature. The hydrostatic bulk modulus is a single crystal's, in the limit of zero pressure. The minimum conductivity is Cahill's estimate of what vibrations alone would carry in the same solid fully disordered, at high temperature, and isn't the crystal's.", "An elastically stable crystal can still have unstable vibrations.", "The remaining notes are on the crystal's structure and ground state.", "The gap in r²SCAN is typically 20 to 30% too narrow, by our tests."], "values": {"bulk_modulus_GPa": 131, "shear_modulus_GPa": 80.3, "young_modulus_GPa": 200, "poisson_ratio": 0.24, "elastically_stable": true, "elastic_constants_GPa": {"C11": 197, "C12": 97.2, "C44": 110}, "density_g_per_cm3": 6.22, "hydrostatic_bulk_modulus_GPa": 131, "bulk_modulus_bounds_GPa": [131, 131], "shear_modulus_bounds_GPa": [74.4, 86.2], "universal_anisotropy_index": 0.79, "bulk_over_shear_modulus": 1.63, "young_moduli_along_x_y_z_GPa": [133, 133, 133], "linear_compressibilities_along_x_y_z_per_TPa": [2.55, 2.55, 2.55], "longitudinal_sound_speed_km_per_s": 6.18, "transverse_sound_speed_km_per_s": 3.59, "mean_sound_speed_km_per_s": 3.99, "debye_temperature_K": 509, "minimum_lattice_thermal_conductivity_W_per_m_K": 1.4}, "structure": {"cell": {"a": 7.967}, "sites": [["Ba", "8c", 0.25, 0.25, 0.25], ["Mg", "4a", 0, 0, 0], ["Se", "4b", 0.5, 0.5, 0.5], ["O", "24e", 0.2701, 0, 0]], "relaxed_in": "r²SCAN", "starting_structure": "a calculated one from the Alexandria database"}, "ground_state": {"method": "r²SCAN", "program": "dft", "energy_above_hull_meV_per_atom": 36, "magnetic_order": "none"}, "run_times": {"this_property": ["r²SCAN relaxation in a fixed cell for the elastic constants, 2 runs (10 atoms, 5×5×5 k-mesh, 4 steps): 17 s each on 4 vCPUs (AMD EPYC)."]}}